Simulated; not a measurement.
{"formula": "Ti5Si2Bi", "space_group": "I4/mcm", "property": "Bader charges", "method": {"name": "r²SCAN, with Bader's analysis of the density", "program": "our DFT code", "known_error": "In our tests on over 100 crystals, our DFT code's and VASP's mean charges of an element differed by 0.01 e in the median, and by about 0.3 e at most, in perchlorates, where our DFT code's match a calculation with all the electrons."}, "notes": ["A Bader charge is not an oxidation state: in a salt it's usually smaller, and in an alloy it also counts how the atoms share the space.", "Our own script averages the atoms' charges, and gives any maximum of the density on a bond between two like atoms of a non-metal or metalloid to those atoms.", "Electrons between the atoms, as in an electride, count as an atom's unless the density has a maximum there.", "The values leave out spin–orbit coupling."], "structure": {"cell": {"a": 6.648, "c": 12.238}, "sites": [["Ti", "4c", 0, 0, 0], ["Ti", "16l", 0.1631, 0.6631, 0.1382], ["Si", "8h", 0.3682, 0.8682, 0], ["Bi", "4a", 0, 0, 0.25]], "relaxed_in": "r²SCAN", "starting_structure": "a calculated one from the Alexandria database"}, "values": {"mean_charges_e": {"Ti": 1.06, "Si": -1.8, "Bi": -1.7}, "mean_basin_volumes_Å3": {"Ti": 12.5, "Si": 21.1, "Bi": 30.6}}, "ground_state": {"method": "r²SCAN", "program": "our DFT code", "energy_above_hull_meV_per_atom": 25, "magnetic_order": "none"}, "run_times": {"this_property": ["Our DFT code, r²SCAN single point with Bader charges (16 atoms, 392 k-points): 44 s on 4 vCPUs (AMD EPYC)."]}}